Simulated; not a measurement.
{"formula": "Rb2TmYTe4", "space_group": "P2/m", "property": "effective masses", "method": {"name": "r²SCAN+rVV10 without spin–orbit coupling or phonons, as the bare bands' conductivity masses, averaged over each edge's carriers at 300 K", "program": "Our DFT code and BoltzTraP2 26.3.1", "known_error": "We have no test with 4f electrons in the core, and in our tests against HSE06 with spin–orbit coupling, r²SCAN's mean masses were 8% off for the electrons of 12 semiconductors and 13% off for the holes of nine, which were mostly too light."}, "notes": ["A carrier's mass is the harmonic mean over directions.", "The distance to the next band is the least at one k-point, among the states within 0.1 eV of the edge.", "Spin–orbit coupling on its heavy atoms can change the masses markedly.", "Real 4f levels, which are left out, can lie within the gap, and then take the place of a band edge.", "Coordinates of k are in the reciprocal axes of the conventional cell.", "The remaining notes are on the crystal's structure and ground state.", "Tm is calculated as trivalent, with its 4f electrons held in the core, so their moment and levels are left out. Its PAW file is pslibrary's, regenerated with an added f projector that was set by agreement with VASP.", "Tm's empty 4f level may really lie below the conduction band, and narrow the gap.", "The ground state leaves out spin–orbit coupling, which may narrow its gap.", "The gap in r²SCAN+rVV10 is typically 20 to 30% too narrow, by our tests."], "values": {"electron_mass_mₑ": 0.52, "electron_masses_by_direction_mₑ": {"along b": 0.45, "at 4° from a": 0.46, "at 4° from the normal to the ab plane": 0.75}, "electron_density_of_states_mass_mₑ": 1.1, "effective_density_of_conduction_states_at_300_K_per_cm3": 2.8e+19, "conduction_bottom_at": "zone-boundary point k = (0.5, 0.5, −0.5)", "distance_to_the_next_conduction_band_eV": 0.01, "hole_mass_mₑ": 0.53, "hole_masses_by_direction_mₑ": {"along a": 0.38, "along b": 0.38, "normal to the ab plane": 2.6}, "hole_density_of_states_mass_mₑ": 1.1, "effective_density_of_valence_states_at_300_K_per_cm3": 2.7e+19, "valence_top_at": "Γ", "distance_to_the_next_valence_band_eV": 0.0}, "structure": {"cell": {"a": 7.724, "b": 4.458, "c": 8.814, "beta": 106.98}, "sites": [["Rb", "1a", 0, 0, 0], ["Rb", "1e", 0.5, 0.5, 0], ["Tm", "1f", 0, 0.5, 0.5], ["Y", "1g", 0.5, 0, 0.5], ["Te", "2m", 0.23, 0, 0.6997], ["Te", "2n", 0.263, 0.5, 0.2987]], "relaxed_in": "r²SCAN+rVV10", "starting_structure": "a calculated one from the Alexandria database"}, "ground_state": {"method": "r²SCAN+rVV10", "program": "our DFT code", "energy_above_hull_meV_per_atom": 0, "magnetic_order_without_4f_moments": "none"}, "notes_on_the_results": {"notes": ["The conduction band comes within 0.02 eV of its bottom at Γ too.", "Two bands meet at the valence top, to within 5 meV."]}, "run_times": {"this_property": ["Our DFT code, r²SCAN+rVV10 single point with band energies, 6 runs (8 atoms, 32 k-points): from 11 s (bands at 63 k-points) to 19 s (bands at 284 k-points) on 16 vCPUs, summing to 98 s.", "BoltzTraP2, band interpolation and Boltzmann transport (8 atoms, 5 bands, 668 irreducible k-points): 29 s on 4 vCPUs (AMD EPYC).", "Together these used 28 vCPU-minutes."]}}